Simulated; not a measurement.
{"formula": "Ti8Si", "space_group": "I4/mmm", "property": "relaxed structure and formation energy", "method": {"name": "r²SCAN", "program": "dft", "known_error": "On alloys and other crystals with few anions or none in our tests, it missed measured formation enthalpies by 0.05 eV per atom and volumes by 1.5% on average. Its competing phases and elements may have used one too. Put on one zero, their energies agreed within 0.13 meV per atom in nine of ten, but about one magnetic run in fifty ended in another state."}, "notes": ["A learned potential took the relaxation's first steps, and DFT finished it. No distortion of lower symmetry was looked for, except any that an order of spins or orbitals brings, so the crystal may be unstable against one.", "The hull is built from a list of measured and predicted phases of these elements, in the same method. Most of those were relaxed by a learned potential and then loosely by DFT, which in a few left the potential's cell as it was.", "In our tests the cohesive energies of 22 transition metals missed by 0.4 eV per atom on average, and a compound carries its elements' errors in proportion.", "The states at the Fermi level are averaged over about 0.1 eV.", "A label such as Ti1 counts that element's sites, in the structure's order.", "The formation energy is relative to ω-Ti (lower in r²SCAN than its usual form) and diamond Si.", "Our list of phases has no other structure of this formula, so none was compared."], "values": {"formation_energy_eV_per_atom": -0.16, "energy_above_hull_meV_per_atom": 78, "cohesive_energy_eV_per_atom": 4.84, "band_gap_eV": 0.0, "states_at_fermi_level_per_eV_per_atom": 1.28, "unenhanced_sommerfeld_coefficient_mJ_per_K2_per_mol_of_atoms": 3.01, "density_g_per_cm3": 4.61, "volume_Å3_per_atom": 16.46, "magnetic_order": "none", "dimensions_of_bonding": 3, "is_polar": false, "nearest_neighbours_Å": {"Ti–Si": 2.78, "Ti–Ti": 2.78}, "neighbours": {"Ti1": "10 Ti at 2.78 to 2.95 Å and 2 Si at 2.78 Å [cuboctahedron]", "Ti2": "11 Ti at 2.82 to 2.97 Å and 1 Si at 2.85 Å [cuboctahedron]", "Si": "12 Ti (8 at 2.78 and 4 at 2.85 Å) [cuboctahedron]"}, "shortest_distances_of_other_pairs_Å": {"Si–Si": 3.94}, "lowest_mixture_of_other_formulas": [{"formula": "Ti", "share_of_atoms": 0.667}, {"formula": "Ti2Si", "space_group": "I4/mcm", "share_of_atoms": 0.333, "formation_energy_eV_per_atom": -0.714, "structure_is_by_analogy": true}], "energy_above_that_mixture_meV_per_atom": 78}, "structure": {"cell": {"a": 8.666, "c": 3.944}, "sites": [["Ti", "8h", 0.3396, 0.3396, 0], ["Ti", "8i", 0.3288, 0, 0], ["Si", "2a", 0, 0, 0]], "relaxed_in": "r²SCAN", "before_relaxation": {"source": "a calculated one from the Alexandria database", "space_group": "I4/mmm", "cell": {"a": 8.657, "c": 3.951}, "sites": [["Ti", "8h", 0.3398, 0.3398, 0], ["Ti", "8i", 0.3292, 0, 0], ["Si", "2a", 0, 0, 0]]}}, "notes_on_the_results": {"notes": ["No lower state came from starting with parallel or opposed spins. The first, coarse run had moments, which died in the relaxation."]}, "run_times": {"relaxation_and_ground_state": ["The learned potential PET-MAD, first guess at the structure, which DFT may not use (9 atoms): 9 s on 4 vCPUs (Intel Xeon).", "r²SCAN single point, 11 runs: from 7 s (9 atoms, 192 k-points, light settings) to 52 s (9 atoms, 192 k-points, spin-polarised, light settings) on 4 vCPUs, summing to 3.6 min.", "r²SCAN relaxation, 2 runs (9 atoms, 320 k-points, spin-polarised, 6 steps): 15 to 17 s each on 16 vCPUs (AMD EPYC).", "r²SCAN single point with band energies (9 atoms, 320 k-points, bands at 150 k-points): 9 s on 16 vCPUs (AMD EPYC).", "Together these used 26 vCPU-minutes."]}}